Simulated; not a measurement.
{"formula": "Y2Rh4Ga3Al", "space_group": "P-4m2", "property": "optical response and colour of a metal", "method": {"name": "r²SCAN", "program": "dft", "known_error": "In our tests on 21 metals, its reflectance near 633 nm missed the measured one by 4 percentage points in the median, but by 19 to 28 in copper, TiN and AuAl₂, and in an earlier test by 38 in VN."}, "notes": ["The spectrum is that of independent particles, without local fields or spin–orbit coupling. The free electrons' damping isn't calculated, but taken as 0.1 eV. The transitions between bands are smeared by 0.1 eV, and their lifetimes, which would smooth peaks and dips, are left out.", "A reflectance is a flat surface's at normal incidence, and the colour is that of its mirror reflection in daylight. They and ε are means over polarisations. The film is free-standing and has that mean ε, and the sunlight is AM1.5G. The sphere is far smaller than the wavelength, and a value for a range is a mean over photon energy. The dip is the lowest clear local minimum from 390 to 750 nm, and its place is only rough.", "The lowest plasmon is taken as the first energy at which ε₁ rises through zero with an ε₂ under 2, or under 5 if that zero is sharp. The strongest peak of energy loss can lie far higher. Over 8 eV ε₁ often grazes zero, so the plasmon can be many eV wide, and another zero could have counted. Its energy hasn't been tested against measurement."], "structure": {"cell": {"a": 4.22, "c": 9.952}, "sites": [["Y", "2g", 0, 0.5, 0.2354], ["Rh", "1a", 0, 0, 0], ["Rh", "1b", 0.5, 0.5, 0], ["Rh", "2g", 0, 0.5, 0.6294], ["Ga", "1c", 0.5, 0.5, 0.5], ["Ga", "2g", 0, 0.5, 0.8738], ["Al", "1d", 0, 0, 0.5]], "relaxed_in": "r²SCAN", "starting_structure": "a calculated one from the Alexandria database"}, "values": {"unscreened_plasma_energy_of_free_electrons_eV": 4.32, "least_unscreened_plasma_energy_over_polarisations_eV": 3.67, "polarisation_of_plasmon_and_onset": "across c", "lowest_plasmon_eV": 13.74, "interband_onset_eV": null, "reflectance_percent": {"450 nm": 57, "550 nm": 53, "633 nm": 55, "650 nm": 57}, "permittivity_at_633_nm": {"ε1": -3.7, "ε2": 15}, "dip_in_reflectance": {"wavelength_nm": 600, "reflectance_percent": 53}, "interband_ε2": {"0.5 eV": 69, "0.75 eV": 46, "1 eV": 37, "1.25 eV": 30, "1.5 eV": 26, "2 eV": 15, "3 eV": 9.8, "5 eV": 5.7}, "plasmonic_quality_−ε1/ε2_at_633_nm": 0.24, "colour_CIELAB": {"L*": 78, "a*": 2, "b*": -3, "C*": 4}, "sunlight_absorbed_by_an_opaque_piece_percent": 38, "daylight_through_a_10_nm_film_percent": 27, "width_of_hyperbolic_range_eV": 0.0, "absorption_of_a_small_sphere_in_water_um2_per_um3": {"400 to 700 nm": 19, "700 to 1350 nm": 5.1}, "mean_interband_ε2_from_800_to_2500_nm": 39}, "ground_state": {"method": "r²SCAN", "program": "dft", "energy_above_hull_meV_per_atom": 61, "magnetic_order": "none"}, "notes_on_the_results": {"notes": ["The free electrons' plasma energy is 4.32 eV (4.6 across c and 3.7 along c). The plasmon is given for light polarised across c, where the crystal conducts best. That polarisation's ε₁ first rises through zero at 4.71 eV, but with an ε₂ of 5.1 that is too damped to count as a plasmon. The lowest zero that is sharp, or has little loss, is the plasmon at 13.74 eV.", "For light polarised across c, the ε₂ of the transitions between bands is already over 1 at 0.3 eV, the lowest energy that is looked at, so no onset is given. A clear window, in which it stays under 1 just above the plasmon, is looked for only where the plasmon lies under 5 eV.", "At 633 nm, depending on the polarisation, it reflects 55% across c and 53% along c, a contrast of 3 points by the unrounded values.", "The absorption of a small sphere of it in water has no strong, clear peak between 0.5 and 5 eV, but rises to 65 μm² per μm³ by 5 eV. The sphere's plasmon needs ε₁ near −3.5 and a small ε₂.", "From 4.72 eV to 7.26 eV, ε₁ is negative for one polarisation and positive for another, and that is the widest of several such stretches. But to count as hyperbolic it has to be larger in size than ε₂ in both, and no such range is 0.05 eV wide. Within that stretch it comes nearest at 6.75 eV, where ε is 1.0 + 4.6i across c and −0.79 + 3.6i along c."]}, "run_times": {"this_property": ["r²SCAN single point with independent-particle optics (10 atoms, 300 k-points, 75-point k-mesh for the optics, 154 bands, k·p interpolation between the k-points): 2.7 min on 4 vCPUs (Intel Xeon)."]}}